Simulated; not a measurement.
{"material": "amorphous Hf₈₀Si₂₀ oxide", "family": "amorphous high-κ oxides", "design": {"base": "Hf", "second": "Si", "second_percent": 20, "third": null, "third_percent": 0, "fourth": null, "fourth_percent": 0, "nitrogen": 0}, "nominal_atomic_percent": {"Hf": 26.67, "O": 66.67, "Si": 6.67}, "method": "One cell of this glass, which learned potentials quenched from the melt and DFT then relaxed. One cell's values scatter about the glass's. Springs kept the hot anions from pairing. So fast a quench leaves more disorder than a real glass has, and the composition may really crystallise or unmix. VASP then calculated the cells in r²SCAN+rVV10 at one k-point, without spin. A cell counts as relaxed if no force is over 0.15 eV/Å. A learned potential proposes how the ions follow a strain or a field, and directions in which it slides are pinned. That can leave one cell's modulus a fifth too high. The moduli are Voigt's averages, an upper bound. Neighbours are counted within 1.32 times the cation's usual distance to its three nearest anions, and their means are over the cations. The mean bond length averages each kind of bond's median. The formation energy is from the elements' crystals and molecules, whose runs had their own cutoff and k-meshes, with no correction. The electrons' responses are plain r²SCAN's. The spectrum is of independent electrons on a finer mesh, with the empty bands raised by HSE06's shift. Tauc's line is fitted where α is 30,000 to 200,000 per cm, and no gap is given where it ends well below the cells' lowest transitions. The index is at 633 nm, from ε∞ in a finite field, with that spectrum's dispersion.", "check_against_measurements": {"summary": "Against measurements on dense films and bulk glasses of oxides and oxynitrides, this method's mean error, and its root-mean-square error in a change, were: density 1% low and 5% (45 cases); Young's modulus 18% low and 21% (29 cases); index 1% high and 3% (34 cases); dielectric constant κ 3% low and 37% (76 cases); Tauc gap 13% low and 23% (31 cases, and 1 with no value). Over amorphous materials of all sorts, they were 1% high and 2% for 50 bond lengths, and 1% high and 13% for 53 coordination numbers. No formation energy or thermal conductivity was compared.", "properties": {"density": {"bar": "met", "least_change_taken_as_resolved": "12%"}, "Young's modulus": {"bar": "missed, with an error in a change of 21% (23% among films), against a bar of 11% and 64% for predicting no change", "least_change_taken_as_resolved": "26%"}, "refractive index": {"bar": "missed, with an error in a change of 4.1% among films, against a bar of 3.5% and 19% for predicting no change", "least_change_taken_as_resolved": "7%"}, "dielectric constant κ": {"bar": "missed, with an error in a change of 37% (45% among films), against a bar of 15% and 90% for predicting no change", "least_change_taken_as_resolved": "57%"}, "Tauc gap": {"bar": "missed, with an error in a change of 23%, against a bar of 9% and 39% for predicting no change", "least_change_taken_as_resolved": "26%"}, "mean bond length": {"bar": "missed, with an error in a change of 2.7% among films, against a bar of 2% and 22% for predicting no change", "least_change_taken_as_resolved": "4%"}, "mean coordination number": {"bar": "missed, with an error in a change of 13% (15% among films), against a bar of 10% and 69% for predicting no change", "least_change_taken_as_resolved": "17%"}}}, "atoms_in_the_cell": {"Hf": 27, "O": 66, "Si": 6}, "density_g_per_cm3": 8.109, "youngs_modulus_gpa": 131.943, "mean_coordination": 5.848, "mean_bond_length_angstrom": 2.041, "formation_energy_ev_per_atom": -3.566, "static_dielectric_constant": 16.196, "refractive_index": 1.985, "tauc_gap_ev": 5.746, "bulk_modulus_gpa": 112.329, "shear_modulus_gpa": 50.583, "electronic_dielectric_constant": 3.838, "hse06_gap_between_levels_at_gamma_ev": 5.412, "failures": [], "structure_from_the_learned_potential": {"cubic_cell_side_angstrom": 10.737, "positions_angstrom": {"Hf": [[7.983, 7.33, 9.46], [8.579, 6.513, 2.188], [6.679, 2.465, 5.59], [0.27, 7.986, 10.236], [3.491, 5.744, 6.199], [0.991, 2.572, 6.644], [3.973, 3.903, 3.25], [1.447, 0.663, 9.928], [7.967, 1.254, 10.202], [9.334, 4.506, 10.252], [6.789, 4.298, 8.204], [9.821, 10.548, 7.832], [3.28, 9.291, 1.891], [4.745, 7.266, 9.662], [5.736, 10.21, 4.019], [0.627, 4.864, 3.906], [6.646, 9.835, 7.258], [5.615, 4.599, 0.541], [9.985, 1.526, 4.398], [9.358, 5.228, 6.398], [4.082, 3.051, 8.181], [4.497, 1.443, 0.455], [9.546, 8.293, 5.343], [1.886, 8.29, 7.379], [7.7, 3.434, 2.402], [6.407, 9.59, 0.992], [9.398, 9.805, 2.315]], "O": [[2.94, 0.015, 0.493], [2.505, 10.025, 6.749], [9.364, 2.923, 0.919], [10.589, 6.271, 5.157], [4.627, 8.694, 0.322], [7.733, 4.945, 0.856], [8.456, 9.555, 6.515], [7.287, 9.815, 2.885], [4.857, 10.715, 7.454], [8.612, 5.524, 8.501], [3.265, 1.799, 9.543], [8.074, 2.218, 3.993], [2.294, 7.724, 2.469], [1.341, 9.388, 9.223], [5.962, 8.563, 5.302], [4.29, 5.976, 0.355], [3.896, 0.376, 4.899], [10.399, 3.581, 5.273], [6.001, 0.329, 10.351], [4.936, 4.828, 7.375], [3.568, 7.22, 8.092], [1.312, 1.381, 4.938], [4.733, 6.147, 4.668], [5.927, 4.386, 2.601], [4.177, 3.275, 1.256], [2.309, 7.212, 5.807], [6.913, 6.892, 3.29], [6.309, 5.887, 9.506], [7.369, 7.814, 0.631], [3.052, 2.167, 3.17], [0.28, 3.076, 2.952], [2.402, 5.132, 2.563], [3.124, 1.939, 6.753], [5.941, 2.49, 7.448], [0.1, 8.98, 6.716], [8.406, 6.95, 6.269], [9.499, 6.545, 0.028], [6.376, 8.385, 8.689], [8.145, 3.15, 9.29], [2.403, 4.398, 5.083], [7.811, 0.334, 8.366], [2.161, 10.378, 3.138], [10.159, 0.941, 2.318], [9.378, 8.655, 9.044], [4.82, 8.479, 3.157], [7.693, 4.093, 6.346], [5.414, 3.392, 9.679], [8.875, 4.877, 3.272], [5.138, 3.079, 4.697], [1.141, 2.057, 0.566], [8.248, 10.422, 0.701], [9.872, 1.384, 6.432], [0.032, 4.24, 7.6], [4.946, 0.076, 2.136], [0.038, 9.11, 1.057], [0.982, 1.207, 8.046], [9.369, 7.997, 3.27], [6.774, 2.298, 0.993], [0.842, 6.632, 8.412], [6.591, 0.456, 5.517], [0.167, 6.044, 2.246], [9.735, 10.268, 4.315], [9.983, 0.687, 9.73], [1.715, 6.767, 0.196], [0.569, 4.473, 10.04], [2.445, 4.389, 7.983]], "Si": [[10.723, 2.277, 1.59], [2.559, 0.91, 3.985], [1.064, 5.037, 8.621], [3.615, 0.372, 6.557], [5.646, 7.382, 4.126], [1.71, 6.415, 1.766]]}}, "structure_relaxed_by_dft": {"cubic_cell_side_angstrom": 10.736, "positions_angstrom": {"Hf": [[7.986, 7.324, 9.437], [8.59, 6.51, 2.173], [6.683, 2.454, 5.592], [0.262, 7.994, 10.232], [3.484, 5.74, 6.207], [1.007, 2.593, 6.64], [3.985, 3.899, 3.229], [1.456, 0.666, 9.915], [7.961, 1.246, 10.191], [9.334, 4.495, 10.252], [6.787, 4.29, 8.201], [9.825, 10.543, 7.827], [3.271, 9.265, 1.879], [4.752, 7.272, 9.65], [5.724, 10.204, 4.018], [0.618, 4.869, 3.917], [6.65, 9.843, 7.254], [5.631, 4.609, 0.529], [9.987, 1.533, 4.408], [9.348, 5.23, 6.406], [4.082, 3.05, 8.195], [4.488, 1.433, 0.474], [9.542, 8.289, 5.338], [1.884, 8.29, 7.364], [7.695, 3.431, 2.405], [6.411, 9.586, 0.996], [9.392, 9.81, 2.328]], "O": [[2.93, 10.73, 0.482], [2.509, 10.025, 6.743], [9.371, 2.935, 0.938], [10.565, 6.285, 5.157], [4.631, 8.692, 0.313], [7.743, 4.94, 0.854], [8.457, 9.556, 6.512], [7.288, 9.823, 2.888], [4.859, 10.724, 7.448], [8.613, 5.51, 8.5], [3.268, 1.798, 9.556], [8.078, 2.232, 4.002], [2.293, 7.706, 2.511], [1.317, 9.396, 9.199], [5.946, 8.555, 5.296], [4.302, 5.993, 0.358], [3.892, 0.38, 4.893], [10.394, 3.589, 5.284], [5.991, 0.333, 10.355], [4.935, 4.828, 7.382], [3.562, 7.205, 8.079], [1.32, 1.39, 4.933], [4.722, 6.135, 4.659], [5.929, 4.4, 2.593], [4.19, 3.288, 1.244], [2.293, 7.2, 5.795], [6.917, 6.886, 3.283], [6.315, 5.887, 9.503], [7.381, 7.814, 0.625], [3.062, 2.158, 3.143], [0.286, 3.079, 2.965], [2.393, 5.125, 2.58], [3.129, 1.951, 6.756], [5.937, 2.494, 7.445], [0.1, 8.979, 6.708], [8.389, 6.959, 6.305], [9.496, 6.545, 0.013], [6.374, 8.384, 8.695], [8.135, 3.144, 9.301], [2.378, 4.38, 5.118], [7.806, 0.335, 8.364], [2.169, 10.364, 3.131], [10.167, 0.942, 2.331], [9.373, 8.662, 9.043], [4.83, 8.471, 3.134], [7.691, 4.086, 6.343], [5.419, 3.395, 9.676], [8.879, 4.874, 3.269], [5.148, 3.052, 4.672], [1.148, 2.049, 0.573], [8.25, 10.431, 0.708], [9.872, 1.387, 6.433], [0.037, 4.248, 7.609], [4.939, 0.057, 2.128], [0.041, 9.116, 1.061], [0.994, 1.213, 8.033], [9.359, 7.997, 3.264], [6.768, 2.297, 1.0], [0.839, 6.641, 8.422], [6.59, 0.443, 5.518], [0.159, 6.042, 2.244], [9.738, 10.265, 4.321], [9.976, 0.702, 9.719], [1.724, 6.795, 0.207], [0.575, 4.482, 10.056], [2.449, 4.39, 7.998]], "Si": [[10.732, 2.278, 1.602], [2.557, 0.908, 3.972], [1.07, 5.044, 8.634], [3.612, 0.383, 6.552], [5.644, 7.37, 4.118], [1.71, 6.413, 1.776]]}}, "run_times": ["melt and quench on the learned potential PET-MAD-S 1.6, 4 runs (99 to 102 atoms): 4,720 to 8,307 s each on 4 vCPUs (AMD EPYC, Intel Xeon).", "r²SCAN+rVV10 relaxation in VASP, 6 runs (99 to 102 atoms): 295 to 596 s each on 16 vCPUs (AMD EPYC).", "r²SCAN response to a field in VASP, 4 runs (99 to 102 atoms): 1,277 to 1,875 s each on 16 vCPUs (AMD EPYC).", "r²SCAN+rVV10 force constants in VASP, 4 runs (99 to 102 atoms): 483 to 808 s each on 16 vCPUs (AMD EPYC, Intel Xeon).", "r²SCAN+rVV10 elastic constants in VASP, 5 runs (99 to 102 atoms): 859 to 2,600 s each on 16 vCPUs (AMD EPYC, Intel Xeon).", "HSE06 levels in VASP, 4 runs (99 to 102 atoms): 155 to 281 s each on 16 vCPUs (AMD EPYC, Intel Xeon).", "r²SCAN optical spectrum in VASP, 4 runs (99 to 102 atoms): 449 to 771 s each on 16 vCPUs (AMD EPYC, Intel Xeon).", "melt and quench on the learned potential PET-MAD-S 1.6 (with VASP's single points, to correct its pressure), 2 runs (102 atoms): 6,279 to 7,161 s each on 4 vCPUs (AMD EPYC).", "r²SCAN+rVV10 elastic constants in VASP, with no result: 1,302 s on 16 vCPUs (AMD EPYC)."]}